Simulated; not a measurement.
{"formula": "Sc3Cu7Zn2", "space_group": "R-3m", "property": "Bader charges", "method": {"name": "r²SCAN, with Bader's analysis of the density", "program": "our DFT code", "known_error": "In our tests on over 100 crystals, our DFT code's and VASP's mean charges of an element differed by 0.01 e in the median, and by about 0.3 e at most, in perchlorates, where our DFT code's match a calculation with all the electrons."}, "notes": ["Sites are numbered by element in the order of the structure's list, and are given only where an element's atoms differ by 0.05 e or more.", "A Bader charge is not an oxidation state: in a salt it's usually smaller, and in an alloy it also counts how the atoms share the space.", "Our own script averages the atoms' charges, and gives any maximum of the density on a bond between two like atoms of a non-metal or metalloid to those atoms.", "Electrons between the atoms, as in an electride, count as an atom's unless the density has a maximum there."], "structure": {"cell": {"a": 5.001, "c": 24.136}, "sites": [["Sc", "3a", 0, 0, 0], ["Sc", "6c", 0, 0, 0.1413], ["Cu", "3b", 0, 0, 0.5], ["Cu", "18h", 0.1653, 0.8347, 0.2488], ["Zn", "6c", 0, 0, 0.3332]], "relaxed_in": "r²SCAN", "starting_structure": "a calculated one from the Alexandria database"}, "values": {"mean_charges_e": {"Sc": 1.55, "Cu": -0.61, "Zn": -0.21}, "charges_of_unlike_sites_e": {"Cu1": -0.66, "Cu2": -0.6}, "mean_basin_volumes_Å3": {"Sc": 11.7, "Cu": 15.7, "Zn": 14.7}}, "ground_state": {"method": "r²SCAN", "program": "our DFT code", "energy_above_hull_meV_per_atom": 29, "magnetic_order": "none"}, "run_times": {"this_property": ["Our DFT code, r²SCAN single point with Bader charges (12 atoms, 500 k-points): 40 s on 4 vCPUs (AMD EPYC)."]}}